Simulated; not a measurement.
{"formula": "Ca4GeN4", "space_group": "P-1", "property": "electric field gradients and quadrupole couplings", "method": {"name": "r²SCAN", "program": "dft", "known_error": "In our tests on 74 crystals, 83 quadrupole couplings of various elements lay typically 10% from the measured ones, and within 25% four times in five, though small ones can be far off."}, "notes": ["The gradients are for atoms at rest. Vzz is the tensor's principal value of largest size. A coupling is the size of eQVzz/h, for the isotope's tabulated quadrupole moment Q (Stone, IAEA, INDC(NDS)-0833, 2021). A site's number counts its element's sites in the structure's order.", "The remaining notes are on the crystal's structure and ground state.", "The gap in r²SCAN is typically 20 to 30% too narrow, by our tests."], "caution": "Some of these results are doubtful; see the notes after them.", "structure": {"cell": {"a": 5.884, "b": 6.026, "c": 8.759, "alpha": 71.83, "beta": 80.01, "gamma": 68.28}, "sites": [["Ca", "2i", 0.2183, 0.4362, 0.3299], ["Ca", "2i", 0.2328, 0.9558, 0.1095], ["Ca", "2i", 0.2676, 0.7813, 0.5197], ["Ca", "2i", 0.2719, 0.5088, 0.9317], ["Ge", "2i", 0.279, 0.1535, 0.7478], ["N", "2i", 0.0233, 0.2923, 0.8944], ["N", "2i", 0.1008, 0.1718, 0.5815], ["N", "2i", 0.4721, 0.3666, 0.6937], ["N", "2i", 0.4867, 0.8296, 0.855]], "relaxed_in": "r²SCAN", "starting_structure": "a calculated one from the Open Quantum Materials Database"}, "values": {"sites": {"Ca1": {"Vzz_1e21_V_per_m2": 3.41, "asymmetry": 0.86, "isotope": "43Ca", "quadrupole_coupling_size_MHz": 3.36, "highest_NQR_line_MHz": 0.663}, "Ca2": {"Vzz_1e21_V_per_m2": 6.27, "asymmetry": 0.37, "isotope": "43Ca", "quadrupole_coupling_size_MHz": 6.18, "highest_NQR_line_MHz": 1.31}, "Ca3": {"Vzz_1e21_V_per_m2": -6.49, "asymmetry": 0.64, "isotope": "43Ca", "quadrupole_coupling_size_MHz": 6.4, "highest_NQR_line_MHz": 1.31}, "Ca4": {"Vzz_1e21_V_per_m2": 6.02, "asymmetry": 0.36, "isotope": "43Ca", "quadrupole_coupling_size_MHz": 5.93, "highest_NQR_line_MHz": 1.25}, "Ge": {"Vzz_1e21_V_per_m2": -2.9, "asymmetry": 0.58, "isotope": "73Ge", "quadrupole_coupling_size_MHz": 13.7, "highest_NQR_line_MHz": 2.22}, "N1": {"Vzz_1e21_V_per_m2": 3.62, "asymmetry": 0.31, "Vzz_axis": "towards a neighbouring Ge", "isotope": "14N", "quadrupole_coupling_size_MHz": 1.79, "highest_NQR_line_MHz": 1.48}, "N2": {"Vzz_1e21_V_per_m2": 3.42, "asymmetry": 0.77, "Vzz_axis": "towards a neighbouring Ge", "isotope": "14N", "quadrupole_coupling_size_MHz": 1.69, "highest_NQR_line_MHz": 1.59}, "N3": {"Vzz_1e21_V_per_m2": 4.25, "asymmetry": 0.3, "Vzz_axis": "towards a neighbouring Ge", "isotope": "14N", "quadrupole_coupling_size_MHz": 2.1, "highest_NQR_line_MHz": 1.73}, "N4": {"Vzz_1e21_V_per_m2": 3.56, "asymmetry": 0.48, "Vzz_axis": "towards a neighbouring Ge", "isotope": "14N", "quadrupole_coupling_size_MHz": 1.76, "highest_NQR_line_MHz": 1.53}}}, "ground_state": {"method": "r²SCAN", "program": "dft", "energy_above_hull_meV_per_atom": 16, "magnetic_order": "none"}, "notes_on_the_results": {"notes": ["By Löwdin's projections, N1's p orbital along the axis of Vzz holds 1.34 electrons, and the two across it 1.52 each on average; N3's p orbital along the axis of Vzz holds 1.33 electrons, and the two across it 1.53 each on average; N4's p orbital along the axis of Vzz holds 1.33 electrons, and the two across it 1.52 each on average. These counts move charge from anions to cations, so they compare only between sites with like neighbours, and to about 0.03 electron. In our tests an imbalance of under 0.2 electron followed the gradient poorly.", "Where the asymmetry is near 1, Vzz's sign and axis say little.", "The remaining notes are on the crystal's structure and ground state.", "The crystal lies 16 meV per atom above another structure of this formula, one from the Materials Project in space group P2_1/c."]}, "run_times": {"this_property": ["r²SCAN single point with electric field gradients (18 atoms, 168 k-points): 12 s on 16 vCPUs (AMD EPYC).", "r²SCAN single point (18 atoms, 168 k-points): 16 s on 16 vCPUs (AMD EPYC).", "Together these used 7.5 vCPU-minutes."]}}